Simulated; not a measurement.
{"step": "SiBr* → Br* + Si*", "face": "W(110)", "about": "Part of a network of reactions for the thermal atomic layer deposition of W on itself. The slab was cut from the crystal at rev-vdW-DF2's lattice (a = 3.172 Å), and is 6.7 Å thick, with its lowest 50% of atoms held. In rev-vdW-DF2's tests of this slab with Cl, CO and an adatom, a finer k-mesh than the energies' moved an energy of adsorption by up to 0.04 eV (2.1%), a wider cell (where the site was the same) by 0.010 eV (0.5%), and more held layers by 0.02 eV (0.8%), where the percentages are of those energies' mean size.", "method": "Plane-wave PAW DFT in our DFT code. rev-vdW-DF2 made the structures and vibrations, from starts that learned potentials proposed, and r²SCAN+rVV10, optB88-vdW and RPBE are single points on those structures. optB88-vdW is close kin to rev-vdW-DF2, so their agreement shows little, and RPBE has no dispersion, so it binds large fragments too weakly. A star marks what is adsorbed. Each fragment is alone in its cell on a clean face, where a film that grows is crowded and rough. Energies are electronic, with no zero-point energy unless they say so. The slab is W64, with its lowest 32 atoms held, in a cell of 1.14 nm² by 25 Å, with a dipole correction. Its k-mesh is 3×3 for structures and 3×3 for energies, which are extrapolated from a Gaussian smearing of 0.2 eV. Each energy had a search for lower electronic states. rev-vdW-DF2's also tested for a magnet, and the other methods have spin only where it found one. Wavenumbers are with the slab held still, so by the reduced mass the stretch of a bond to one of its atoms is too low, by up to about half where that atom is much the lighter. Reactants and products are each at their lowest found, and apart, from runs that aren't among those timed here. Atoms count as bonded within 1.22 times the sum of their covalent radii plus 0.1 Å, and hollows of different stacking aren't told apart.", "search": "The learned potential PET-MAD began 18 scans and 40 guesses with the bonds half made, and refined the lowest, which it also tried at 24 other places. Another learned potential climbed from 32 copies of the lowest tops. DFT tried 2 of the lowest paths, and a lower one may exist. Moves between sites and conformers are taken to be faster than the step. One calculator jumped between all these structures, which is the likely cause of any warning on its trajectory's energy.", "known_errors": ["Against 15 barriers of small molecules on Ru, Rh, Ir and NiAl, derived from measurements (three are those of functionals that match molecular beams, one of them RPBE), the mean absolute error was 0.41 eV (46% of the mean size) in rev-vdW-DF2, 0.50 (55%) in r²SCAN+rVV10, 0.35 (39%) in optB88-vdW and 0.16 (18%) in RPBE. On average rev-vdW-DF2 put the 7 from the gas 0.56 eV (77%) too low, the 5 splittings on the surface 0.29 eV (31%) too low and the 3 recombinations 0.28 eV (22%) too high. In rev-vdW-DF2, 29 differences between them of over 0.2 eV (0.87 on average) were 58% off, and 86% had the right sign. So rev-vdW-DF2 missed our pass mark (0.2 eV and 25%, with differences under 50% off and 85% right in sign). RPBE met it. Trends between faces are barely tested. No measured case had a halogen, a precursor or a large ligand, or was on Mo or a silicide.", "A random 162 steps were searched again on PET-MAD alone, about three times as hard and from another seed. In rev-vdW-DF2 its top was over 0.1 eV lower (about 14% of a typical barrier) in 24, and that much higher in 11. Only 10 of the lower ones were converged saddles that lead to the products, and those were at most 0.5 eV lower.", "As a test of the program alone, VASP made r²SCAN+rVV10 single points on the same structures for 1099 steps of smaller fragments without spin. Its barriers differed from our DFT code's by a mean 0.004 eV (0.6% of their mean size), and by at most 0.03."], "outcome": "The top is a saddle that was converged on DFT's forces, with a negative curvature along its mode. DFT relaxations from its two sides gave the structures before and after it. Those could stop at 0.05 eV/Å, so either may be a shelf and no true minimum. The saddle's mode hardly changes the reacting Si–Br distance, so it's mainly another motion, such as a turn, a slide or an approach to the slab.", "top_above_the_reactants_eV": {"rev-vdW-DF2": 0.28, "r²SCAN+rVV10": 0.32, "optB88-vdW": 0.29, "RPBE": 0.41, "range": "0.13 eV, 40% of their mean size (0.04 eV without RPBE)"}, "reaction_energy_eV": {"rev-vdW-DF2": -0.87, "r²SCAN+rVV10": -0.96, "optB88-vdW": -0.82, "RPBE": -0.51, "range": "0.45 eV, 57% of their mean size (0.14 eV without RPBE)", "signs": "agree"}, "rates": {"about": "By transition-state theory, at kT/h over the highest in free energy of the top and the two sides, with no tunnelling, diffusion or count of equivalent paths. Where two fragments meet, a constant is per site, and is to be multiplied by both coverages. The adsorbate's atoms vibrate harmonically on a rigid slab, with imaginary modes and those under 50 cm⁻¹ raised to that, which understates the entropy of what is loosely bound.", "°C": [200, 300, 400], "forward": {"rev-vdW-DF2_zero_point_change_to_the_top_eV": -0.01, "rev-vdW-DF2_prefactor_over_the_top_at_300_°C_per_s": "1.6e+12", "log10_rate_constant_per_s": {"rev-vdW-DF2": [9.3, 9.8, 10.1], "r²SCAN+rVV10": [8.9, 9.5, 9.9], "optB88-vdW": [9.2, 9.7, 10.1], "RPBE": [7.9, 8.6, 9.2], "range": [1.4, 1.2, 0.9], "range_without_RPBE": [0.4, 0.3, 0.2]}}, "backward": {"rev-vdW-DF2_zero_point_change_to_the_top_eV": 0.0, "rev-vdW-DF2_prefactor_over_the_top_at_300_°C_per_s": "3.5e+12", "log10_rate_constant_per_s": {"rev-vdW-DF2": [0.3, 2.4, 3.9], "r²SCAN+rVV10": [-1.1, 1.3, 3.0], "optB88-vdW": [0.8, 2.8, 4.3], "RPBE": [2.7, 4.4, 5.6], "range": [3.8, 3.1, 2.6], "range_without_RPBE": [1.9, 1.5, 1.3]}}}, "in_rev-vdW-DF2": {"apart": {"SiBr*": "Si to 4 W", "Br*": "Br to 3 W", "Si*": "Si to 4 W"}, "along_the_path": {"before": {"eV_against_the_top_on_the_structures_mesh": -0.28, "parting_Si1–Br2_Å": 2.24, "bonded": "Si to 4 W"}, "top": {"eV_against_the_top_on_the_structures_mesh": 0.0, "parting_Si1–Br2_Å": 2.32, "bonded": "Si to 4 W"}, "after": {"eV_against_the_top_on_the_structures_mesh": -1.17, "parting_Si1–Br2_Å": 3.95, "bonded": "Si to 4 W; Br to 3 W"}}, "at_the_top": {"bonds_to_the_slab_Å": {"Si1–W(s)": [2.46, 2.46, 2.73, 2.87]}, "own_bonds_Å": {"Si1–Br2": 2.32}, "bader_charge_e": -0.39, "bader_charges_e": {"Si1": 0.18, "Br2": -0.58}, "work_function_eV": {"clean": 5.02, "with_it": 5.1}, "d_band_centre_of_the_bonded_atoms_when_clean_eV": 0.0, "largest_move_of_a_slab_atom_Å": 0.1, "wavenumbers_cm-1": "45i 39 95 244 259 406", "structure_Å": "Si1 0.00 0.00 1.77; Br2 -1.39 0.98 3.35; W(s) -0.89 -1.43 -0.02; W(s) -1.74 1.23 0.08; W(s) 1.89 -1.34 0.09; W(s) 1.05 1.32 -0.02"}}, "run_times": ["a search for a fragment's poses with the learned potential PET-MAD (66 atoms): 97 s on 16 vCPUs (AMD EPYC).", "a search for a step's saddles with the learned potential PET-MAD (66 atoms): 232 s on 16 vCPUs (Intel Xeon).", "rev-vdW-DF2 search for a saddle and its ends in our DFT code, with the learned potential PET-MAD choosing the steps (66 atoms): 1,083 s on 16 vCPUs (Intel Xeon).", "rev-vdW-DF2 relaxation of a slab in our DFT code (64 atoms): 78 s on 16 vCPUs (Intel Xeon).", "rev-vdW-DF2 single point on a slab in our DFT code, with a search for lower electronic states, 3 runs (64 to 66 atoms): 122 to 345 s each on 16 vCPUs (AMD EPYC, Intel Xeon).", "r²SCAN+rVV10 single point on a slab in our DFT code, with a search for lower electronic states, 2 runs (64 to 66 atoms): 151 to 166 s each on 16 vCPUs (AMD EPYC).", "optB88-vdW single point on a slab in our DFT code, with a search for lower electronic states, 2 runs (64 to 66 atoms): 45 to 134 s each on 16 vCPUs (AMD EPYC, Intel Xeon).", "RPBE single point on a slab in our DFT code, with a search for lower electronic states, 2 runs (64 to 66 atoms): 29 to 31 s each on 16 vCPUs (AMD EPYC).", "searches for saddles and their ends with a learned potential, and not DFT (66 atoms): 13 s on one shared H100.", "rev-vdW-DF2 force constants of an adsorbate by finite differences in our DFT code (66 atoms): 1,090 s on 16 vCPUs (Intel Xeon)."]}